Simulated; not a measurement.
{"formula": "Li4LaAg5", "space_group": "P4/mmm", "property": "relaxed structure and formation energy", "method": {"name": "r²SCAN", "program": "dft", "known_error": "On alloys and other crystals with few anions or none in our tests, it missed measured formation enthalpies by 0.05 eV per atom and volumes by 1.5% on average. Its competing phases and elements may have used any of our builds. Put on one zero, their energies agreed within 0.13 meV per atom in nine of ten, but about one magnetic run in fifty ended in another state."}, "notes": ["A learned potential took the relaxation's first steps, and DFT finished it. No distortion of lower symmetry was looked for, except any that an order of spins or orbitals brings, so the crystal may be unstable against one.", "The hull is built from a list of measured and predicted phases of these elements, in the same method. Most of those were relaxed by a learned potential and then loosely by DFT, which in a few left the potential's cell as it was.", "In our tests the cohesive energies of 22 transition metals missed by 0.4 eV per atom on average, and a compound carries its elements' errors in proportion.", "The states at the Fermi level are averaged over about 0.1 eV.", "A label such as Li1 counts that element's sites, in the structure's order.", "The formation energy is relative to bcc Li, double hcp La and fcc Ag.", "Our list of phases has no other structure of this formula, so none was compared."], "values": {"formation_energy_eV_per_atom": -0.161, "energy_above_hull_meV_per_atom": 48, "cohesive_energy_eV_per_atom": 2.62, "band_gap_eV": 0.0, "states_at_fermi_level_per_eV_per_atom": 0.42, "unenhanced_sommerfeld_coefficient_mJ_per_K2_per_mol_of_atoms": 0.98, "density_g_per_cm3": 6.54, "volume_Å3_per_atom": 17.93, "magnetic_order": "none", "dimensions_of_bonding": 3, "is_polar": false, "nearest_neighbours_Å": {"Li–Ag": 2.74, "La–Ag": 3.29}, "neighbours": {"Li1": "8 Ag (4 at 2.74 and 4 at 2.78 Å) and 1 Li at 2.91 Å", "Li2": "8 Ag (4 at 2.76 and 4 at 2.77 Å) and 2 Li at 2.91 Å", "La": "8 Ag at 3.29 Å and 4 La at 3.33 Å", "Ag1": "8 Li at 2.77 Å and 2 Ag at 2.90 Å", "Ag2": "4 Li at 2.74 Å, 5 Ag (1 at 2.87 and 4 at 3.33 Å) and 4 La at 3.29 Å", "Ag3": "8 Li (4 at 2.76 and 4 at 2.78 Å) and 2 Ag at 2.87 and 2.90 Å"}, "shortest_distances_of_other_pairs_Å": {"Li–La": 3.7}, "lowest_mixture_of_other_formulas": [{"formula": "Li2LaAg4", "space_group": "I4/mmm", "share_of_atoms": 0.467, "formation_energy_eV_per_atom": -0.24, "structure_is_by_analogy": true}, {"formula": "Li8Ag5", "space_group": "I-43m", "share_of_atoms": 0.433, "formation_energy_eV_per_atom": -0.155, "structure_is_from": "the Materials Project"}, {"formula": "LaAg2", "space_group": "Imma", "share_of_atoms": 0.1, "formation_energy_eV_per_atom": -0.3, "structure_is_from": "the Materials Project"}], "energy_above_that_mixture_meV_per_atom": 48}, "structure": {"cell": {"a": 3.334, "c": 16.134}, "sites": [["Li", "2g", 0, 0, 0.2292], ["Li", "2g", 0, 0, 0.4098], ["La", "1a", 0, 0, 0], ["Ag", "1d", 0.5, 0.5, 0.5], ["Ag", "2h", 0.5, 0.5, 0.1427], ["Ag", "2h", 0.5, 0.5, 0.3204]], "relaxed_in": "r²SCAN", "before_relaxation": {"source": "a calculated one from the Alexandria database", "space_group": "P4/mmm", "cell": {"a": 3.286, "c": 16.796}, "sites": [["Li", "2g", 0, 0, 0.2286], ["Li", "2g", 0, 0, 0.4094], ["La", "1a", 0, 0, 0], ["Ag", "1d", 0.5, 0.5, 0.5], ["Ag", "2h", 0.5, 0.5, 0.1407], ["Ag", "2h", 0.5, 0.5, 0.3194]]}}, "notes_on_the_results": {"notes": ["The relaxed crystal is itself among the listed phases, one from Alexandria.", "No lower state came from starting with parallel or opposed spins. The first, coarse run had moments, which died in the relaxation."]}, "run_times": {"relaxation_and_ground_state": ["The learned potential PET-MAD, first guess at the structure, which DFT may not use (10 atoms): 10 s on 4 vCPUs (AMD EPYC).", "r²SCAN single point, 6 runs (10 atoms): from 14 s (256 k-points, light settings) to 28 s (256 k-points, spin-polarised, light settings) on 4 vCPUs (Intel Xeon), summing to 2.0 min.", "r²SCAN single point, 4 runs (20 atoms, 128 k-points, spin-polarised, light settings): 6 to 14 s each on 16 vCPUs, summing to 37 s.", "r²SCAN relaxation, 3 runs (10 atoms, 5 steps): from 10 s (484 k-points) to 14 s (256 k-points, spin-polarised) on 16 vCPUs, summing to 37 s.", "r²SCAN single point with band energies (10 atoms, 288 k-points, bands at 141 k-points): 8 s on 16 vCPUs (AMD EPYC).", "Together these used 31 vCPU-minutes."]}}